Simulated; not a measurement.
{"material": "amorphous C₇₁H₁₅Si₁₄ at 2.812 g/cm³", "nominal_atomic_percent": {"C": 71.0, "H": 15.0, "Si": 14.0}, "how_its_cells_were_made": "Learned potentials (NEPs) cooled 6 melts of about 112 atoms (starting temperature 4000 K) at 35 to 140 K/ps, at the stated density. Of several coolings of each, the amorphous one of lowest energy was annealed by the learned potential PET-MAD. The amorphous ones were 5 from NEP89. VASP, in r²SCAN+rVV10 without spin, then relaxed each glass's atoms at 0 K. Springs hindered gas molecules from forming while it was hot. The density is an input. So fast a quench leaves far more dangling bonds than a real film has, and the composition may really crystallise or unmix.", "remarks": ["Some of these results are doubtful; see the notes after them."], "cell": "Number 1 of 5. One cell's values scatter about the glass's.", "atoms_in_the_cell": {"C": 77, "H": 16, "Si": 15}, "structure": {"method": "A learned potential's quench, last relaxed in r²SCAN+rVV10 by our DFT code.", "cubic_cell_side_angstrom": 9.3, "positions_angstrom": {"C": [[6.53, 7.55, 6.09], [2.39, 3.85, 7.9], [2.52, 7.14, 1.79], [3.63, 0.23, 5.21], [4.26, 3.82, 6.04], [1.16, 7.36, 9.06], [9.02, 0.75, 5.17], [1.41, 8.25, 4.89], [6.41, 6.74, 7.37], [2.61, 5.37, 8.31], [2.77, 0.2, 2.85], [2.33, 9.25, 0.58], [7.3, 5.83, 2.6], [5.46, 2.95, 1.76], [5.37, 1.26, 0.2], [0.08, 0.39, 8.97], [4.69, 7.74, 2.78], [1.19, 5.88, 8.86], [3.24, 0.71, 1.49], [0.54, 1.52, 2.16], [7.42, 6.22, 0.19], [5.05, 1.75, 2.44], [9.07, 1.48, 7.75], [0.69, 6.12, 5.95], [3.55, 0.83, 3.98], [2.64, 6.04, 4.4], [5.38, 4.1, 2.43], [7.79, 5.97, 3.99], [4.58, 0.68, 6.16], [0.78, 0.12, 4.27], [5.76, 1.6, 6.01], [3.08, 6.04, 6.89], [8.65, 2.13, 4.71], [7.64, 2.11, 7.75], [4.46, 5.33, 6.46], [5.05, 5.54, 8.95], [5.39, 3.06, 6.23], [2.54, 7.52, 4.25], [8.27, 7.94, 7.91], [3.1, 8.01, 2.93], [5.85, 5.48, 2.08], [3.43, 5.92, 1.51], [6.48, 1.36, 7.36], [3.72, 5.56, 0.08], [0.98, 5.23, 0.97], [0.01, 8.42, 6.93], [3.84, 8.26, 7.73], [2.09, 3.77, 3.74], [1.28, 0.56, 3.07], [5.53, 0.79, 8.22], [2.14, 5.61, 5.81], [5.58, 8.0, 3.95], [0.28, 8.3, 8.42], [0.38, 7.58, 5.75], [4.41, 1.9, 3.63], [4.56, 6.21, 2.59], [5.54, 7.25, 5.08], [2.81, 2.15, 1.21], [5.01, 5.9, 5.13], [6.08, 5.77, 0.59], [2.93, 8.28, 5.5], [1.95, 5.77, 2.03], [3.22, 7.56, 6.77], [4.53, 0.15, 7.42], [1.36, 2.02, 0.89], [2.03, 7.88, 0.66], [1.37, 0.77, 0.14], [1.74, 5.27, 3.44], [4.07, 5.62, 4.01], [5.54, 5.48, 7.52], [5.65, 2.67, 0.37], [4.78, 0.66, 1.44], [6.82, 8.82, 3.67], [7.73, 6.54, 8.04], [0.21, 0.58, 6.59], [6.92, 8.84, 2.1], [5.41, 8.6, 1.67]], "H": [[1.86, 2.29, 5.88], [9.11, 3.85, 8.72], [3.35, 2.47, 0.34], [3.28, 3.27, 8.13], [5.37, 8.08, 0.71], [9.26, 7.52, 2.05], [2.96, 2.86, 2.0], [7.51, 8.66, 8.21], [4.03, 7.8, 8.68], [8.88, 3.93, 2.8], [5.93, 7.45, 8.04], [1.3, 0.68, 6.58], [6.7, 3.58, 4.09], [5.11, 3.33, 8.98], [6.45, 8.59, 6.41], [1.31, 4.19, 0.91]], "Si": [[8.22, 0.88, 1.27], [0.93, 2.86, 8.56], [0.49, 2.85, 3.42], [2.34, 3.7, 5.88], [6.76, 3.92, 7.16], [7.85, 7.31, 1.66], [8.37, 4.88, 1.29], [0.11, 5.25, 4.41], [7.11, 1.09, 4.68], [6.71, 4.8, 4.9], [7.93, 7.64, 4.82], [8.75, 3.57, 5.87], [4.02, 3.74, 3.75], [7.51, 2.86, 0.27], [9.2, 5.4, 7.48]]}}, "density": {"method": "It's an input.", "g_per_cm3": 2.81}, "pressure": {"method": "The static pressure at that density, in r²SCAN+rVV10 by our DFT code.", "known_error": "It was within 1.5 GPa of VASP's in 19 films. It depends on the quench, and isn't a prediction of a deposited film's stress.", "gpa": 7.8}, "thermal_conductivity": {"method": "Calculated by the harmonic theory of Allen and Feldman, in r²SCAN+rVV10 without spin, by our plane-wave PAW DFT code. That relaxed the cell's atoms again at its volume, to 0.003 eV/Å, and found its force constants by perturbation theory, at 500 eV and the k-point (¼, ¼, ¼). They were interpolated to 4×4×4 wavevectors. The long-ranged forces of the Born charges are left out in this cell, where the filled and empty levels at that k-point, which may be a defect's, lie within 0.5 eV, and the levels there are smeared by 0.05 eV. A mode's diffusivity sums its couplings to the others by the heat flux, and we gave that sum's delta function a Gaussian's standard deviation of 2.5 meV, which is four spacings of the lower half of the modes. The modes have Bose–Einstein statistics, and the structure is frozen at every temperature. Anharmonicity, the long free paths of sound waves, any electrons' heat and a film's interfaces are left out.", "known_error": "It failed its check, and can read far too low. For 17 films of silicon nitride, silicon and carbon at room temperature, it gave a median 0.7 of the measured value, and 0.4 to 1.0 for eight in ten. It told them apart no better than one constant does. Hydrogenated silicon came out at a third of the measured value, and a bulk diamond-like carbon at under a tenth. Three carbon films read 0.8 to 1.5 at room temperature, and 0.4 to 0.9 at 100 K.", "cautions": ["Some of these results are doubtful; see the notes after them."], "at_300_k_w_per_m_k": 1.35, "along_x_y_and_z_at_300_k_w_per_m_k": [1.25, 1.24, 1.57], "by_temperature_w_per_m_k": {"100 K": 0.398, "150 K": 0.69, "200 K": 0.952, "250 K": 1.17, "300 K": 1.35, "400 K": 1.61, "500 K": 1.78, "600 K": 1.89}, "notes_on_the_results": {"cautions": ["In this cell, halving or doubling the Gaussian changes the value at 100 K by 27%."]}}, "notes_on_the_results": {"remarks": ["1 of the 6 melts ended with crystallites or stacked layers, and is left out."]}, "run_times": ["r²SCAN+rVV10 relaxation, perturbation theory and Allen–Feldman sums in our DFT code (108 atoms): 362 s on 16 vCPUs (AMD EPYC)."]}